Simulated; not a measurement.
{"formula": "YbAg2Si2", "space_group": "I4/mmm", "property": "optical response and colour of a metal", "method": {"name": "r²SCAN", "program": "dft", "known_error": "In our tests on 21 metals, its reflectance near 633 nm missed the measured one by 4 percentage points in the median, but by 19 to 28 in copper, TiN and AuAl₂, and in an earlier test by 38 in VN."}, "notes": ["The spectrum is that of independent particles, without local fields or spin–orbit coupling. The free electrons' damping isn't calculated, but taken as 0.1 eV. The transitions between bands are smeared by 0.1 eV, and their lifetimes, which would smooth peaks and dips, are left out.", "A reflectance is a flat surface's at normal incidence, and the colour is that of its mirror reflection in daylight. They and ε are means over polarisations. The film is free-standing and has that mean ε, and the sunlight is AM1.5G. The sphere is far smaller than the wavelength, and a value for a range is a mean over photon energy.", "r²SCAN puts the filled d bands of Ag too high, so any transitions from them begin too low, in a true metal by some tenths of an eV. Correlation, which makes the electrons of a narrow f band heavier, is left out, so the real plasma energies are probably lower. r²SCAN misplaces the f levels of Yb, so the transitions from or to them are unreliable.", "The lowest plasmon is taken as the first energy at which ε₁ rises through zero with an ε₂ under 2, or under 5 if that zero is sharp. The strongest peak of energy loss can lie far higher. Over 8 eV ε₁ often grazes zero, so the plasmon can be many eV wide, and another zero could have counted. Its energy hasn't been tested against measurement.", "The remaining notes are on the crystal's structure and ground state.", "r²SCAN binds trivalent Yb too weakly, by about 0.6 eV for each Yb atom beyond its usual error, and divalent YbCl₂ by 0.4, in our tests against measurement. It also puts Yb's filled 4f levels too high, which narrows the gap of a compound of divalent Yb or closes it."], "caution": "The crystal's structure or ground state is in some doubt; see the notes after the results.", "values": {"unscreened_plasma_energy_of_free_electrons_eV": 4.41, "least_unscreened_plasma_energy_over_polarisations_eV": 4.16, "polarisation_of_plasmon_and_onset": "along c", "lowest_plasmon_eV": 14.93, "interband_onset_eV": null, "reflectance_percent": {"450 nm": 41, "550 nm": 42, "633 nm": 44, "650 nm": 44}, "permittivity_at_633_nm": {"ε1": 1.0, "ε2": 13}, "interband_ε2": {"0.5 eV": 78, "0.75 eV": 46, "1 eV": 17, "1.25 eV": 16, "1.5 eV": 11, "2 eV": 13, "3 eV": 9.9, "5 eV": 8.2}, "colour_CIELAB": {"L*": 71, "a*": 0, "b*": 3, "C*": 3}, "sunlight_absorbed_by_an_opaque_piece_percent": 46, "daylight_through_a_10_nm_film_percent": 35, "width_of_hyperbolic_range_eV": 0.0, "absorption_of_a_small_sphere_in_water_um2_per_um3": {"400 to 700 nm": 18, "700 to 1350 nm": 9.5}, "mean_interband_ε2_from_800_to_2500_nm": 32}, "structure": {"cell": {"a": 4.168, "c": 10.658}, "sites": [["Yb", "2a", 0, 0, 0], ["Ag", "4d", 0, 0.5, 0.25], ["Si", "4e", 0, 0, 0.3935]], "relaxed_in": "r²SCAN", "starting_structure": "a calculated one from the Materials Project"}, "ground_state": {"method": "r²SCAN", "program": "dft", "energy_above_hull_meV_per_atom": 0, "magnetic_order": "none"}, "notes_on_the_results": {"notes": ["The free electrons' plasma energy is 4.41 eV (4.2 across c and 4.9 along c). The plasmon is given for light polarised along c, where the crystal conducts best. That polarisation's ε₁ first rises through zero at 1.67 eV, but with an ε₂ of 15 that is too damped to count as a plasmon. The lowest zero that is sharp, or has little loss, is the plasmon at 14.93 eV.", "Up to 8 eV, the mean ε₂ of the transitions between bands has local peaks of 92 at 0.6 eV and 13 at 4.3 eV. For light polarised along c, the ε₂ of the transitions between bands is already over 1 at 0.3 eV, the lowest energy that is looked at, so no onset is given. A clear window, in which it stays under 1 just above the plasmon, is looked for only where the plasmon lies under 5 eV.", "At 633 nm, by axis, ε is 2.1 + 10i across c and −1.1 + 18i along c. Depending on the polarisation, it reflects 39% across c and 53% along c, a contrast of 14 points.", "The absorption of a small sphere of it in water has no strong, clear peak between 0.5 and 5 eV, but rises to 66 μm² per μm³ by 5 eV. The sphere's plasmon needs ε₁ near −3.5 and a small ε₂.", "From 1.84 eV to 3.59 eV, ε₁ is negative for one polarisation and positive for another, and that is the widest of several such stretches. But to count as hyperbolic it has to be larger in size than ε₂ in both, and no such range is 0.05 eV wide. Within that stretch it comes nearest at 2.48 eV, where ε is 3.3 + 9.9i across c and −3.8 + 14i along c.", "The remaining notes are on the crystal's structure and ground state.", "Spin–orbit coupling takes the ground state's density of states at the Fermi level from 0.45 to 0.91 per eV per atom. So large a change may come from a sharp peak, and is then unreliable."]}, "run_times": {"this_property": ["r²SCAN single point with independent-particle optics (5 atoms, 800 k-points, 33 empty bands): 4.7 min on 4 vCPUs (AMD EPYC)."]}}